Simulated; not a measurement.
{"formula": "Y3Fe7Al2", "space_group": "R-3m", "property": "magnetic ground state among collinear orders", "method": {"name": "r²SCAN", "program": "dft", "known_error": "On metals of V to Ni other than oxides and halides in our tests, it told rightly whether a magnet has a net moment or is an antiferromagnet in 82 of 96, made strong magnets' net moments 14% too large on average, and gave moments to 13 of 22 that have no magnetic order. Its competing phases and elements may have used any of our builds. Put on one zero, their energies agreed within 0.13 meV per atom in nine of ten, but about one magnetic run in fifty ended in another state."}, "notes": ["The moments are spins alone, and a site's is that within a sphere whose radius is about 0.4 of its atom's shortest bond.", "A label such as Y1 counts that element's sites, in the structure's order.", "Moments that are too large can reverse the polarisation's sign, as they do in iron.", "r²SCAN puts the magnetic metals Cr, Fe and Co too low in energy beside many of their compounds, so one that has been made can seem unstable, most of all where that element is among its competing phases.", "In our tests r²SCAN made most magnetic metals' net moments too large, a few by over half. A weak moment can be several times too large, and even a large one may not be real."], "caution": "Some of these results are doubtful; see the notes after them.", "values": {"magnetic_order": "ferromagnetic", "kind_of_order_is_decided_in_this_method": true, "net_moment_μB_per_formula_unit": 13.28, "magnetisation_T": 0.79, "site_moments_μB": {"Y1": -0.44, "Y2": -0.47, "Fe1": 2.65, "Fe2": 2.57, "Al": -0.15}, "spin_polarisation_at_fermi_level_percent": -32, "list_of_orders": [{"order": "parallel spins", "energy_meV_per_magnetic_atom": 0}, {"order": "spins opposed in none of the Fe1–Fe2 pairs at 2.54 Å, none of the Fe2–Fe2 pairs at 2.66 Å and all at 4.11 Å", "energy_meV_per_magnetic_atom": 8.0}, {"order": "spins opposed in half of the Fe1–Fe2 pairs at 2.54 Å, none of the Fe2–Fe2 pairs at 2.66 Å and all at 4.11 Å", "energy_meV_per_magnetic_atom": 89}, {"order": "spins opposed in all of the Fe1–Fe2 pairs at 2.54 Å, none of the Fe2–Fe2 pairs at 2.66 Å and all at 4.11 Å", "energy_meV_per_magnetic_atom": 147}]}, "structure": {"cell": {"a": 5.226, "c": 24.727}, "sites": [["Y", "3a", 0, 0, 0], ["Y", "6c", 0, 0, 0.1411], ["Fe", "3b", 0, 0, 0.5], ["Fe", "18h", 0.1639, 0.8361, 0.4165], ["Al", "6c", 0, 0, 0.332]], "relaxed_in": "r²SCAN", "starting_structure": "a calculated one from the Alexandria database"}, "ground_state": {"method": "r²SCAN", "program": "dft", "energy_above_hull_meV_per_atom": 39}, "notes_on_the_results": {"notes": ["By their coarse meshes of k-points, the list's energies can be several meV off.", "The polarisation is averaged over about 0.1 eV, and is negative since it favours the minority spin.", "The opposed moments on Y are too small to count in the order's name, and over 0.5 μB they would make it ferrimagnetic.", "This is the lowest state found from 14 collinear starts. The list's distances and energies, per Fe, are from rougher runs with fewer k-points, on the structure relaxed from parallel spins. With the two compared states relaxed and with the full k-points, the best other state lies 8.3 meV per Fe higher. The list leaves out further states, from +107 up."]}}